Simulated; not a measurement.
{"formula": "V5NiPd4", "space_group": "P4/mmm", "property": "plasma frequency and Fermi velocity", "method": {"name": "r²SCAN", "program": "The DFT code and BoltzTraP2 26.3.1", "known_error": "In our tests on 28 metals, its plasma frequencies missed the measured ones by 13% in the median and were mostly too high, most of all in the magnets Fe and FeSn, at 1.7 and 2.6 times the measured."}, "notes": ["BoltzTraP2 interpolated the bands from 3450 irreducible k-points. The sums over the Fermi surface are at 300 K, without spin–orbit coupling. The plasma frequency is Drude's, unscreened. All electrons are taken to have one mean free path λ, which isn't calculated. Correlations that make electrons heavier are left out.", "These are the figures of the magnetic order that is given, and can change much with that order.", "The remaining notes are on the crystal's structure and ground state.", "r²SCAN can give a metal moments that are too large, or that the real one lacks, and can choose the wrong order."], "values": {"plasma_frequency_eV": 3.84, "rms_fermi_velocity_1e5_m_per_s": 2.93, "resistivity_times_mean_free_path_1e-16_ohm_m2": 10.8, "lowest_plasma_frequency_eV": 3.81, "highest_plasma_frequency_eV": 3.88, "resistivity_times_mean_free_path_along_best_axis_1e-16_ohm_m2": 10.5, "resistivity_times_mean_free_path_along_worst_axis_1e-16_ohm_m2": 11.3}, "structure": {"cell": {"a": 2.688, "c": 19.038}, "sites": [["V", "1a", 0, 0, 0], ["V", "2g", 0, 0, 0.2051], ["V", "2g", 0, 0, 0.4105], ["Ni", "1d", 0.5, 0.5, 0.5], ["Pd", "2h", 0.5, 0.5, 0.1026], ["Pd", "2h", 0.5, 0.5, 0.3068]], "relaxed_in": "r²SCAN", "starting_structure": "a calculated one from the Alexandria database"}, "ground_state": {"method": "r²SCAN", "program": "dft", "energy_above_hull_meV_per_atom": 56, "magnetic_order": "antiferromagnetic"}, "notes_on_the_results": {"notes": ["The plasma frequency is 3.81 eV in the ab plane and 3.88 along c, with a root mean square of 3.84. On their own k-mesh, these sums have 0.90 states per eV and atom at the Fermi level.", "The resistivity times λ is 10.5 × 10⁻¹⁶ Ω m² in the ab plane and 11.3 along c, with a harmonic mean of 10.8."]}, "run_times": {"this_property": ["r²SCAN single point with band energies, 32 runs (20 atoms, 392 k-points, spin-polarised): from 42 s (bands at 98 k-points) to 4.6 min (bands at 288 k-points) on 16 vCPUs, summing to 57 min.", "BoltzTraP2, band interpolation and Boltzmann transport, 5 runs (20 atoms, 34 bands): from 8 s (44 irreducible k-points) to 41 s (1,296 irreducible k-points) on 4 vCPUs (AMD EPYC), summing to 84 s.", "BoltzTraP2, band interpolation and Boltzmann transport (20 atoms, 34 bands, 3,450 irreducible k-points): 82 s on 32 vCPUs (Intel Xeon).", "Together these used 16 vCPU-hours."]}}